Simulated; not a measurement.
{"formula": "Tl2Cr2SnS6", "space_group": "P-31m", "property": "Mössbauer parameters", "of": {"nucleus": "119Sn"}, "method": {"name": "r²SCAN", "program": "dft", "known_error": "In our tests its isomer shifts missed 27 measured ones by 0.12 mm/s on average, and its splittings were typically a quarter off, and too large for tin(II)."}, "notes": ["The parameters are for atoms at rest. Velocities are for the γ ray of 23.87 keV. The splitting has the sign of eQVzz, for the excited level's tabulated quadrupole moment Q of −132 mb (Stone, IAEA, INDC(NDS)-0833, 2021).", "The hyperfine field rests on the calculated magnetic order, leaves out its orbital and dipolar parts, and isn't given as a value. At Sb in Pd₂MnSb it was 15% too large (Phys. Rev. C 13, OSTI 7362589).", "The isomer shift is against CaSnO₃ or SnO₂, from the density at the nucleus by a straight line that is fitted to the measured shifts of 27 sites. How well it ranks similar crystals hasn't been tested.", "Spin–orbit coupling is left out, which can move the gradients at and beside Tl and Sn. In our tests it moved some heavy elements' by next to nothing, and Bi's in Bi₂Se₃ by over half.", "The gradients are those of the magnetic state, whose order, uneven filling of the orbitals or slight distortion can give a site a gradient or an asymmetry that the structure's symmetry forbids.", "The remaining notes are on the crystal's structure and ground state.", "r²SCAN can choose the wrong magnetic order, or give one to a crystal that really has none."], "caution": "The crystal's structure or ground state is in some doubt; see the notes after the results.", "structure": {"cell": {"a": 6.252, "c": 7.656}, "sites": [["Tl", "2c", "1/3", "2/3", 0], ["Cr", "2d", "1/3", "2/3", 0.5], ["Sn", "1b", 0, 0, 0.5], ["S", "6k", 0.3481, 0, 0.3251]], "relaxed_in": "r²SCAN", "starting_structure": "a calculated one from the Open Quantum Materials Database"}, "values": {"sites": {"Sn": {"isomer_shift_mm_per_s": 1.27, "quadrupole_splitting_mm_per_s": -0.21, "Vzz_1e21_V_per_m2": 2.5, "asymmetry": 0.24, "Vzz_axis": "along c", "contact_hyperfine_field_T": null}}}, "ground_state": {"method": "r²SCAN", "program": "dft", "energy_above_hull_meV_per_atom": 1, "magnetic_order": "antiferromagnetic"}, "notes_on_the_results": {"notes": ["At Sn the calculation gives a contact hyperfine field of zero.", "By Löwdin's projections, Sn's valence shell holds 1.20 s and 1.96 p electrons, of which the p orbital along the axis of Vzz holds 0.64 electrons, and the two across it 0.66 each on average. These counts move charge from anions to cations, so they compare only between sites with like neighbours, and to about 0.03 electron. In our tests an imbalance of under 0.2 electron followed the gradient poorly. In a few test crystals an s electron was worth about +3.6 mm/s of shift, and a p electron −0.4.", "The remaining notes are on the crystal's structure and ground state.", "The crystal's relaxation began in space group P-3 with 11 atoms in the primitive cell, and ended within 0.03 Å of the higher symmetry of space group P-31m.", "In its magnetic order, a distortion shifts atoms by up to 0.01 Å, which is averaged out in the structure that is given.", "Without a U, the gap in r²SCAN of a compound with moments on an open d shell can be several times too narrow."]}, "run_times": {"this_property": ["r²SCAN single point with electric field gradients (22 atoms, 72 k-points, spin-polarised): 20 s on 16 vCPUs (AMD EPYC).", "r²SCAN single point (22 atoms, 72 k-points, spin-polarised): 76 s on 16 vCPUs (Intel Xeon).", "Together these used 26 vCPU-minutes."]}}